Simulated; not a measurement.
{"formula": "AgPdV2S4", "space_group": "P-3m1", "property": "altermagnetism and spin splitting", "method": {"name": "r²SCAN", "program": "dft", "known_error": "Its classing of a given order agreed with a second analysis for all 137 antiferromagnets in our tests, so it is as sure as the calculated order and structure."}, "notes": ["The remaining notes are on the crystal's structure and ground state.", "Without a U, r²SCAN can turn an insulating sulfide or selenide with moments into a metal, as r²SCAN did GaV₄S₈ in our tests, though most such metals had no gap in HSE06 either.", "r²SCAN can give a metal moments that are too large, or that the real one lacks, and can choose the wrong order."], "caution": "The crystal's structure or ground state is in some doubt; see the notes after the results.", "values": {"is_altermagnet": false, "largest_spin_moment_within_a_sphere_μB": 0.5}, "structure": {"cell": {"a": 3.185, "c": 15.158}, "sites": [["Ag", "1a", 0, 0, 0], ["Pd", "1b", 0, 0, 0.5], ["V", "2d", "1/3", "2/3", 0.2538], ["S", "2c", 0, 0, 0.1586], ["S", "2c", 0, 0, 0.3493]], "relaxed_in": "r²SCAN", "starting_structure": "a calculated one from the Open Quantum Materials Database"}, "ground_state": {"method": "r²SCAN", "program": "dft", "energy_above_hull_meV_per_atom": 78, "magnetic_order": "antiferromagnetic", "kind_of_order_is_decided_in_this_method": false}, "notes_on_the_results": {"notes": ["In the calculated order, spins are opposed in 2/3 of the V–V pairs at 3.19 Å. The real crystal's pattern can be another.", "It isn't an altermagnet, since a translation takes one spin's atoms to the other's, which makes the two spins' bands the same at every k-point. None of the orders that were searched is one.", "The remaining notes are on the crystal's structure and ground state.", "The magnetic order is undecided, since the lowest states are too close to rank with confidence.", "In its magnetic order, a distortion shifts atoms by up to 0.02 Å, which is averaged out in the structure that is given."]}}